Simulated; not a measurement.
{"formula": "MnCu3Au2", "space_group": "Fddd", "property": "Mössbauer parameters", "of": {"nucleus": "197Au"}, "method": {"name": "r²SCAN", "program": "dft", "known_error": "Those of linear gold(I) were 11 to 38% too small, and those of square-planar gold(III) up to 1.9 mm/s off, most of all where the measured one is near zero. These runs use the DFT code's usual PAW data, as the ground state did."}, "notes": ["The hyperfine field rests on the calculated magnetic order, leaves out its orbital and dipolar parts, which can be as large, and isn't given as a value. It has hardly been tested at this nucleus, and may be several times off.", "Spin–orbit coupling is left out, which can move the gradients at and beside Au. In our tests it moved some heavy elements' by next to nothing, and Bi's in Bi₂Se₃ by over half.", "The gradients are those of the magnetic state, whose order, uneven filling of the orbitals or slight distortion can give a site a gradient or an asymmetry that the structure's symmetry forbids.", "A range runs over a site's atoms, which the magnetic state makes differ.", "The line was fitted to shifts from −1.47 to +2.45 mm/s, so one outside that range may be further off.", "The remaining notes are on the crystal's structure and ground state.", "The crystal's relaxation began in space group C2/c with 12 atoms in the primitive cell, and ended within 0.03 Å of the higher symmetry of space group Fddd.", "r²SCAN can give a metal moments that are too large, or that the real one lacks, and can choose the wrong order."], "structure": {"origin_choice": 2, "cell": {"a": 5.354, "b": 7.871, "c": 16.117}, "sites": [["Mn", "8a", 0.125, 0.125, 0.125], ["Cu", "8b", 0.125, 0.125, 0.625], ["Cu", "16g", 0.125, 0.125, 0.4645], ["Au", "16g", 0.125, 0.125, 0.2983]], "relaxed_in": "r²SCAN", "starting_structure": "a calculated one from the Alexandria database"}, "values": {"sites": {"Au": {"isomer_shift_mm_per_s": null, "quadrupole_splitting_mm_per_s": {"from": -0.27, "to": -0.16}, "Vzz_1e21_V_per_m2": {"from": -2.51, "to": -1.5}, "asymmetry": {"from": 0.17, "to": 0.24}, "contact_hyperfine_field_T": null}}}, "ground_state": {"method": "r²SCAN", "program": "dft", "energy_above_hull_meV_per_atom": 45, "magnetic_order": "antiferromagnetic"}, "notes_on_the_results": {"notes": ["The parameters are for atoms at rest. Velocities are for the γ ray of 77.3 keV. The splitting has the sign of eQVzz, for the ground level's tabulated quadrupole moment Q of +547 mb (Stone, IAEA, INDC(NDS)-0833, 2021).", "At Au the isomer shift comes out as +2.78 to +2.92 mm/s.", "At Au, a coarser mesh of k-points changes the quadrupole splitting by 0.02 mm/s.", "At Au the calculation gives a contact hyperfine field of size 14.1 to 107.2 T.", "By Löwdin's projections in the DFT code, Au's d orbitals hold 9.72 electrons, and dxy + dx²−y² − (dxz + dyz)/2 − dz² is −0.01, with z along the axis of Vzz. These counts move charge from anions to cations, so they compare only between sites with like neighbours, and to about 0.03 electron. A positive imbalance makes Vzz more positive, but uneven p orbitals, which aren't counted, often outweigh it.", "The isomer shift is against a source in Pt, from the density at the nucleus by a straight line that is fitted to the measured shifts of 12 sites. It misses those by nearly a fifth of their range, so the shift isn't given as a value."]}, "run_times": {"this_property": ["r²SCAN single point with electric field gradients (24 atoms, 672 k-points, spin-polarised): 10 min on 60 vCPUs (Intel Xeon).", "r²SCAN single point with electric field gradients on a coarser k-mesh as a check (24 atoms, 324 k-points, spin-polarised): 6.9 min on 16 vCPUs (Intel Xeon).", "r²SCAN single point (24 atoms, 300 k-points, spin-polarised): 4.2 min on 16 vCPUs (AMD EPYC).", "Together these used 13 vCPU-hours."]}}